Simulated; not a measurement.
{"formula": "Li2S", "space_group": "Pnma", "property": "electronic permittivity and Born charges", "method": {"name": "HSE06 perturbation theory, with the ions held, on the structure from r²SCAN", "program": "dft", "known_error": "In our tests of HSE06 on 19 crystals without moments, the electronic permittivity was typically 2% from the measured one, and at worst 35% too low."}, "notes": ["The indices and the reflectance, at normal incidence, hold well below the gap and above the vibrations, and the polarisability is by Clausius and Mossotti's relation. A single permittivity is a mean over directions, and the single index and the reflectance follow from the mean electronic permittivity. The principal indices are listed lowest first, and the birefringence is their spread.", "Tensors have x along a and y in the plane of a and b, and a Born tensor is that of the atom at its site's listed position, with a row for each direction of the field. An element's sites are numbered in the structure's order.", "The structure's stability wasn't tested in HSE06.", "The remaining notes are on the crystal's structure and ground state.", "A real form can lie above another if it is made at high pressure or temperature. DFT can also misrank two forms, as r²SCAN puts rutile above anatase, and hcp Co above bcc.", "The gap in r²SCAN is typically 20 to 30% too narrow, by our tests."], "values": {"electronic_permittivity": 4.13, "refractive_index": 2.03, "principal_refractive_indices": [2.024, 2.027, 2.043], "birefringence": 0.02, "reflectance_below_the_gap": 0.116, "electronic_polarisability_Å3_per_formula_unit": 5.26, "electronic_permittivity_tensor": [[4.18, 0, 0], [0, 4.11, 0], [0, 0, 4.1]], "born_charges_e": [{"site": "Li1", "mean": 1.17, "tensor": [[1.18, 0, 0.05], [0, 1.22, 0], [0.06, 0, 1.1]]}, {"site": "Li2", "mean": 0.92, "tensor": [[0.92, 0, -0.02], [0, 0.88, 0], [-0.04, 0, 0.97]]}, {"site": "S", "mean": -2.09, "tensor": [[-2.11, 0, 0], [0, -2.1, 0], [-0.08, 0, -2.07]]}]}, "structure": {"cell": {"a": 6.292, "b": 3.802, "c": 7.223}, "sites": [["Li", "4c", 0.0205, 0.25, 0.1647], ["Li", "4c", 0.1409, 0.25, 0.5724], ["S", "4c", 0.255, 0.25, 0.8907]], "relaxed_in": "r²SCAN", "starting_structure": "a calculated one from the Materials Project"}, "ground_state": {"method": "r²SCAN", "program": "dft", "energy_above_hull_meV_per_atom": 60, "magnetic_order": "none"}, "notes_on_the_results": {"notes": ["The remaining notes are on the crystal's structure and ground state.", "The crystal lies 60 meV per atom above another structure of this formula, a measured one (COD 1539542) in space group Fm-3m."]}, "run_times": {"this_property": ["HSE06 single point (12 atoms, 16 k-points): 6 s on 16 vCPUs (Intel Xeon).", "HSE06 DFPT permittivity and Born charges with their ground state (12 atoms, 16 k-points, 128-point k-mesh for the field's response in a reduced basis, 192-point k-mesh for the sum of the electric susceptibility, 16-point k-mesh for the exact exchange in that response): 19 min on 16 vCPUs (Intel Xeon).", "Together these used 5.0 vCPU-hours."]}}